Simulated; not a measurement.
{"formula": "MgF2", "space_group": "Pa-3", "property": "dielectric response", "method": {"name": "r²SCAN perturbation theory, at 0 K", "program": "dft", "known_error": "In our tests against measurements, in r²SCAN, electronic permittivities of main-group and closed-shell compounds were typically 4% too high (65 crystals), and static ones under 20 were 4% off (85, mostly measured at room temperature)."}, "notes": ["The indices and the reflectance, at normal incidence, hold well below the gap and above the vibrations, and the polarisability is by Clausius and Mossotti's relation.", "Tensors have x along a and y in the plane of a and b, and a Born tensor is that of the atom at its site's listed position, with a row for each direction of the field.", "The listed frequencies are harmonic, at Γ and transverse, with each degenerate set given once. Stability away from Γ wasn't calculated.", "The remaining notes are on the crystal's structure and ground state.", "A real form can lie above another if it is made at high pressure or temperature. DFT can also misrank two forms, as r²SCAN puts rutile above anatase, and hcp Co above bcc.", "The gap of a halide in r²SCAN is typically 25 to 35% too narrow, by our tests."], "values": {"static_permittivity": 8.83, "electronic_permittivity": 2.05, "ionic_permittivity": 6.79, "refractive_index": 1.43, "principal_refractive_indices": [1.43, 1.43, 1.43], "birefringence": 0.0, "reflectance_below_the_gap": 0.031, "electronic_polarisability_Å3_per_formula_unit": 1.85, "static_permittivity_tensor": [[8.83, 0, 0], [0, 8.83, 0], [0, 0, 8.83]], "electronic_permittivity_tensor": [[2.05, 0, 0], [0, 2.05, 0], [0, 0, 2.05]], "born_charges_e": [{"site": "Mg", "mean": 2.06, "tensor": [[2.06, -0.03, -0.02], [-0.02, 2.06, -0.03], [-0.03, -0.02, 2.06]]}, {"site": "F", "mean": -1.03, "tensor": [[-1.03, 0.07, 0.08], [0.08, -1.03, 0.07], [0.07, 0.08, -1.03]]}], "infrared_active_frequencies_cm-1": [126, 287, 365, 423, 466], "permittivity_that_each_adds": [3.74, 0.47, 1.99, 0.44, 0.15], "other_optical_frequencies_cm-1": [197, 241, 243, 264, 285, 314, 378, 441, 450], "highest_polar_longitudinal_frequency_cm-1": 608}, "measured": ["Measured on MgF2 (rutile, P42/mnm): electronic permittivity 1.9.", "Measured on MgF2 (rutile, P42/mnm): electronic permittivity 1.91.", "Measured on MgF2 (P42/mnm): highest zone-centre phonon 515 cm⁻¹ (polarized Raman scattering at room temperature).", "Measured on MgF2 (rutile, P42/mnm): highest zone-centre phonon 511.2 cm⁻¹ (single crystal, 300 K, Raman spectroscopy).", "Measured on MgF2 (sellaite): refractive index 1.378 (single crystal, at 589 nm, single listed index).", "Measured on MgF2 (P42/mnm): refractive index 1.38 (approximate).", "Measured on MgF2 (P42/mnm): size of the birefringence 0.012 (single crystal, green light, optically positive).", "Measured on MgF2 (P42/mnm): size of the birefringence 0.012 (single crystal, at 589.3 nm).", "Measured on MgF2 (P42/mnm): static permittivity 5.289 (powder, 300 K, capacitance at 1 kHz).", "Measured on MgF2 (phase not stated): static permittivity 5.5 (at radar frequencies).", "Measured on MgF2 (P42/mnm): static permittivity 5.1 (ceramic, hot-pressed)."], "structure": {"cell": {"a": 4.936}, "sites": [["Mg", "4a", 0, 0, 0], ["F", "8c", 0.341, 0.341, 0.341]], "relaxed_in": "r²SCAN", "starting_structure": "a calculated one from the Materials Project"}, "ground_state": {"method": "r²SCAN", "program": "dft", "energy_above_hull_meV_per_atom": 57, "magnetic_order": "none"}, "notes_on_the_results": {"notes": ["Of the 6.79 that the ions add to the mean permittivity, 3.74 comes from the vibration at 126 cm⁻¹ (kinetic energy 71% F and 29% Mg) and 1.99 from that at 365 cm⁻¹ (57% F and 43% Mg). The polar vibrations' mean frequency, weighted by what each adds and taken over inverse squares, is 161 cm⁻¹.", "The lowest optical vibration's kinetic energy is 71% F and 29% Mg, and the highest one's 54% F and 46% Mg.", "The structure's symmetry forbids piezoelectricity.", "The remaining notes are on the crystal's structure and ground state.", "The crystal lies 57 meV per atom above another structure of this formula, one from the Materials Project in space group P4_2/mnm."]}, "run_times": {"this_property": ["r²SCAN DFPT Γ-point phonons, permittivity and Born charges with their ground state (12 atoms, 5×5×5 k-mesh, further k-points of its own for the field's response): 14 s on 16 vCPUs (AMD EPYC)."]}}